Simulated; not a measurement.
{"material": "amorphous Si₅₄La₄₀Ti₆ oxide", "nominal_atomic_percent": {"La": 14.29, "O": 64.29, "Si": 19.29, "Ti": 2.14}, "how_its_cells_were_made": "The learned potential PET-MAD-S 1.6 cooled 6 melts of about 98 atoms (starting temperature 3700 to 4200 K) at 82 to 93 K/ps, with its pressure corrected to DFT's, to 45% of their starting temperature, and then to 300 K in a few ps. VASP, in r²SCAN+rVV10 without spin, then relaxed each glass's atoms and volume at 0 K. Springs kept the hot anions from pairing. So fast a quench leaves more disorder than a real glass has, and the composition may really crystallise or unmix.", "cell": "Number 5 of 6. One cell's values scatter about the glass's.", "atoms_in_the_cell": {"La": 14, "O": 63, "Si": 19, "Ti": 2}, "structure": {"method": "A learned potential's quench, last relaxed in r²SCAN+rVV10 by our DFT code.", "cubic_cell_side_angstrom": 11.063, "positions_angstrom": {"La": [[10.99, 2.12, 0.73], [3.28, 1.34, 10.19], [4.22, 9.89, 3.15], [9.11, 2.05, 4.33], [1.58, 1.44, 6.8], [4.99, 10.22, 7.52], [0.39, 6.35, 10.69], [0.89, 7.35, 3.72], [1.56, 8.83, 8.37], [9.47, 9.92, 9.96], [6.12, 4.86, 5.35], [8.62, 3.69, 8.38], [7.59, 9.03, 4.78], [3.81, 5.74, 8.47]], "O": [[8.42, 10.7, 3.32], [2.82, 10.86, 8.49], [2.73, 7.34, 10.18], [7.43, 10.21, 0.82], [2.17, 4.55, 9.87], [4.44, 7.18, 1.23], [0.79, 3.94, 7.51], [0.83, 8.36, 6.15], [4.73, 10.96, 1.03], [4.9, 1.22, 3.55], [3.46, 8.32, 7.16], [1.52, 6.36, 7.86], [5.81, 9.68, 10.03], [5.32, 8.65, 5.49], [10.67, 4.2, 9.81], [6.18, 8.41, 2.77], [2.82, 9.19, 1.04], [5.86, 4.05, 7.85], [4.29, 6.17, 6.01], [10.21, 6.07, 1.53], [2.53, 2.44, 1.21], [8.47, 4.09, 5.87], [6.34, 5.77, 2.36], [7.94, 1.54, 1.76], [10.03, 8.59, 4.31], [8.35, 0.15, 8.46], [7.05, 3.6, 3.54], [7.8, 6.53, 5.3], [6.39, 1.27, 10.75], [8.35, 5.97, 8.21], [6.83, 3.7, 0.76], [5.25, 1.37, 8.35], [10.26, 7.73, 9.03], [5.4, 7.28, 9.04], [0.28, 2.92, 5.02], [6.25, 0.07, 5.51], [6.81, 7.49, 0.32], [5.34, 2.55, 5.9], [7.81, 8.34, 9.13], [0.84, 4.64, 2.94], [3.07, 8.04, 4.39], [1.16, 2.11, 9.32], [10.94, 1.21, 2.92], [3.38, 3.06, 7.73], [0.69, 10.85, 5.02], [9.09, 10.93, 5.83], [3.72, 0.49, 5.85], [2.74, 3.24, 4.17], [10.31, 5.9, 6.49], [8.76, 2.44, 10.46], [9.67, 3.48, 2.27], [9.84, 5.54, 4.03], [2.47, 0.56, 3.18], [9.8, 11.02, 0.89], [9.8, 1.98, 7.13], [4.72, 3.66, 2.31], [1.41, 0.22, 0.26], [1.83, 6.87, 1.54], [10.83, 10.62, 7.73], [9.02, 8.44, 6.85], [1.48, 5.29, 5.34], [0.83, 9.78, 2.51], [0.44, 8.89, 10.98]], "Si": [[9.42, 0.43, 7.32], [2.99, 7.58, 0.69], [6.27, 4.12, 2.24], [1.01, 3.71, 9.14], [5.07, 1.1, 5.16], [5.99, 7.22, 1.71], [1.29, 9.83, 0.91], [0.94, 0.12, 3.45], [8.9, 7.46, 8.16], [9.07, 5.55, 5.46], [7.5, 2.28, 0.36], [1.3, 3.94, 4.36], [6.41, 8.09, 9.93], [6.05, 10.8, 0.17], [0.77, 5.44, 6.81], [10.28, 4.9, 2.59], [8.47, 11.06, 1.79], [3.98, 7.74, 5.72], [4.96, 2.72, 7.54]], "Ti": [[3.46, 2.34, 2.71], [10.52, 9.4, 5.81]]}}, "density": {"method": "The volume that VASP's r²SCAN+rVV10 gave after the learned potential's quench.", "known_error": "It was 4% from the measured density (root mean square) in 45 oxide glasses and dense films.", "g_per_cm3": 4.39}, "thermal_conductivity": {"method": "Calculated by the harmonic theory of Allen and Feldman, in r²SCAN+rVV10 without spin, by our plane-wave PAW DFT code. That relaxed the cell's atoms again at its volume, to 0.003 eV/Å, and found its force constants by perturbation theory, at 500 eV and Γ. They were interpolated to 4×4×4 wavevectors, with the long-ranged forces of the Born charges. A mode's diffusivity sums its couplings to the others by the heat flux, and we gave that sum's delta function a Gaussian's standard deviation of 1.2 meV, which is four spacings of the lower half of the modes. The modes have Bose–Einstein statistics, and the structure is frozen at every temperature. Anharmonicity, the long free paths of sound waves, any electrons' heat and a film's interfaces are left out.", "known_error": "It usually reads low, and it failed its check on films. For about 55 bulk oxide glasses at room temperature, it gave a median 0.8 of the measured value, and 0.65 to 1.1 for eight in ten. About a quarter of those were measured as diffusivities, which we multiplied by our own heat capacities. For 19 oxide and nitride films the median was 0.8 too, but that range was 0.5 to 1.6, and it predicted the changes between one laboratory's films no better than assuming none. In–Zn and In–Ga–Zn oxides read 0.45 to 0.75, and no oxide of Hf or Zr could be checked. Other temperatures are nearly unchecked, and the cold values can be much lower still, as Si₃N₄'s was at 100 K.", "cautions": ["Some of these results are doubtful; see the notes after them."], "at_300_k_w_per_m_k": 0.674, "along_x_y_and_z_at_300_k_w_per_m_k": [0.621, 0.717, 0.684], "by_temperature_w_per_m_k": {"100 K": 0.38, "150 K": 0.499, "200 K": 0.578, "250 K": 0.633, "300 K": 0.674, "400 K": 0.729, "500 K": 0.762, "600 K": 0.784}, "notes_on_the_results": {"cautions": ["In this cell, some interpolated modes away from Γ are imaginary, and are left out."]}}, "dielectric_response": {"method": "Perturbation theory in r²SCAN+rVV10 by our DFT code, on a shifted 2×2×2 mesh, with the ions' part from the harmonic modes at Γ. One soft mode can dominate that part in a cell.", "known_error": "These weren't themselves checked against measurements. In 356 oxide cells both constants were a median 2% above those of a method in VASP, whose static constant erred by about 25% against measured oxides. That one was 1.6 to 1.8 times too high for five of nine films with much La or Zr, and only 0.4 to 0.6 of the four highest measured constants, those of Nb₂O₅, SrTa₂O₆, LaLuO₃ and a bismuth borate.", "electronic_dielectric_constant": 3.24, "static_dielectric_constant": 13.9, "mean_born_charges_e": {"La": 4.05, "O": -2.01, "Si": 3.24, "Ti": 4.07}}, "run_times": ["r²SCAN+rVV10 relaxation, perturbation theory with a field and Allen–Feldman sums in our DFT code (98 atoms): 525 s on 16 vCPUs (AMD EPYC)."]}